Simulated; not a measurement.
{"formula": "SrB2O4", "space_group": "Pbcn", "property": "phonon spectrum", "method": {"name": "harmonic phonons by finite displacements in r²SCAN", "program": "The DFT code for the forces and phonopy 4.13 for the interpolation, with our own scripts for the force constants and sums", "known_error": "In our tests of r²SCAN on insulators without moments, the highest optical frequency at Γ, without any longitudinal shift, was typically 1.3% from the measured one (91 crystals) and the entropy at 298 K 1.2% (62), with nine in ten within about 6 and 4%, but one soft polar mode was 30% too low."}, "notes": ["The force constants are from frozen waves at 9 distinct wavevectors, on a superlattice that is at least 15 Å across.", "The LO–TO splitting is from Born charges and ε∞ found by perturbation theory with r²SCAN.", "The sums over the modes are given whether or not the crystal survives to each temperature, and leave out anharmonicity and thermal expansion.", "An instability between the calculated wavevectors could be missed, as could a weak one to a uniform strain.", "The Debye temperature is that of a Debye spectrum with the same mean frequency, and can lie far from the usual one, which rests on the sound waves.", "The dispersion's lines are in the reciprocal axes of the conventional cell, and run from Γ up to the wave that doubles the primitive cell. A point with * is interpolated, which is least sure for the lowest branches, and can make a real mode imaginary. At ζ = 0 the longitudinal modes have their shift for that direction.", "Wavevectors q are in the reciprocal axes of the conventional cell.", "The remaining notes are on the crystal's structure and ground state.", "A real form can lie above another if it is made at high pressure or temperature. DFT can also misrank two forms, as r²SCAN puts rutile above anatase, and hcp Co above bcc.", "The gap in r²SCAN is typically 20 to 30% too narrow, by our tests."], "values": {"has_imaginary_modes": false, "highest_frequency_cm-1": 1587, "optical_frequencies_at_gamma_cm-1": [52, 73, 79, 83, 86, 99, 102, 102, 121, 125, 129, 141, 146, 154, 156, 159, 162, 163, 164, 185, 185, 190, 199, 200, 201, 209, 221, 229, 235, 251, 256, 291, 296, 311, 313, 313, 315, 373, 378, 382, 387, 633, 635, 636, 638, 669, 670, 672, 674, 676, 676, 697, 697, 712, 714, 715, 716, 724, 724, 759, 761, 1085, 1085, 1088, 1088, 1149, 1149, 1150, 1150, 1179, 1184, 1185, 1185, 1410, 1411, 1415, 1447, 1451, 1482, 1484, 1587], "frequencies_at_zone_boundary_cm-1": {"q = (1/2, 0, 0)": [33, 33, 63, 63, 77, 77, 89, 89, 99, 99, 108, 108, 113, 113, 148, 148, 149, 149, 153, 153, 163, 163, 169, 169, 200, 200, 218, 218, 219, 219, 251, 251, 261, 261, 294, 294, 312, 312, 315, 315, 380, 380, 380, 380, 634, 634, 637, 637, 670, 670, 673, 673, 676, 676, 697, 697, 713, 713, 716, 716, 724, 724, 760, 760, 1085, 1085, 1088, 1088, 1149, 1149, 1150, 1150, 1182, 1182, 1185, 1185, 1412, 1412, 1449, 1449, 1483, 1483, 1587, 1587], "q = (0, 0, 1/2)": [55, 55, 58, 58, 82, 82, 89, 89, 102, 102, 119, 119, 128, 128, 133, 133, 151, 151, 158, 158, 162, 162, 165, 165, 192, 192, 204, 204, 228, 228, 239, 239, 279, 279, 292, 292, 313, 313, 318, 318, 375, 375, 385, 385, 635, 635, 637, 637, 671, 671, 672, 672, 693, 693, 697, 697, 714, 714, 715, 715, 745, 745, 757, 757, 1086, 1086, 1087, 1087, 1150, 1150, 1150, 1150, 1182, 1182, 1185, 1185, 1407, 1407, 1460, 1460, 1468, 1468, 1483, 1483], "q = (1/2, 0, 1/2)": [70, 70, 70, 70, 82, 82, 82, 82, 103, 103, 103, 103, 129, 129, 129, 129, 153, 153, 153, 153, 164, 164, 164, 164, 200, 200, 200, 200, 234, 234, 234, 234, 287, 287, 287, 287, 313, 313, 313, 313, 381, 381, 381, 381, 636, 636, 636, 636, 672, 672, 672, 672, 695, 695, 695, 695, 714, 714, 714, 714, 750, 750, 750, 750, 1086, 1086, 1086, 1086, 1150, 1150, 1150, 1150, 1184, 1184, 1184, 1184, 1443, 1443, 1443, 1443, 1471, 1471, 1471, 1471], "q = (1/2, 1/2, 1/2)": [85, 85, 85, 85, 111, 111, 111, 111, 122, 122, 122, 122, 132, 132, 132, 132, 161, 161, 161, 161, 203, 203, 203, 203, 214, 214, 214, 214, 248, 248, 248, 248, 261, 261, 261, 261, 444, 444, 444, 444, 455, 455, 455, 455, 539, 539, 539, 539, 542, 542, 542, 542, 706, 706, 706, 706, 706, 706, 706, 706, 897, 897, 897, 897, 899, 899, 899, 899, 1272, 1272, 1272, 1272, 1276, 1276, 1276, 1276, 1436, 1436, 1436, 1436, 1444, 1444, 1444, 1444], "q = (0, 1/2, 1/2)": [87, 87, 87, 87, 107, 107, 107, 107, 124, 124, 124, 124, 131, 131, 131, 131, 163, 163, 163, 163, 197, 197, 197, 197, 219, 219, 219, 219, 247, 247, 247, 247, 262, 262, 262, 262, 442, 442, 442, 442, 456, 456, 456, 456, 539, 539, 539, 539, 542, 542, 542, 542, 706, 706, 706, 706, 706, 706, 706, 706, 896, 896, 896, 896, 900, 900, 900, 900, 1269, 1269, 1269, 1269, 1278, 1278, 1278, 1278, 1435, 1435, 1435, 1435, 1446, 1446, 1446, 1446], "q = (0, 1/2, 0)": [88, 88, 102, 102, 113, 113, 117, 117, 118, 118, 121, 121, 138, 138, 140, 140, 151, 151, 154, 154, 188, 188, 198, 198, 215, 215, 229, 229, 230, 230, 244, 244, 256, 256, 278, 278, 439, 439, 448, 448, 450, 450, 460, 460, 537, 537, 540, 540, 542, 542, 544, 544, 686, 686, 686, 686, 723, 723, 723, 723, 893, 893, 898, 898, 899, 899, 900, 900, 1249, 1249, 1254, 1254, 1287, 1287, 1314, 1314, 1430, 1430, 1433, 1433, 1440, 1440, 1462, 1462], "q = (1/2, 1/2, 0)": [93, 93, 100, 100, 103, 103, 115, 115, 124, 124, 126, 126, 134, 134, 144, 144, 147, 147, 156, 156, 193, 193, 196, 196, 210, 210, 226, 226, 236, 236, 243, 243, 256, 256, 277, 277, 441, 441, 446, 446, 452, 452, 456, 456, 537, 537, 540, 540, 542, 542, 543, 543, 686, 686, 686, 686, 723, 723, 723, 723, 895, 895, 897, 897, 899, 899, 900, 900, 1251, 1251, 1252, 1252, 1297, 1297, 1302, 1302, 1433, 1433, 1434, 1434, 1443, 1443, 1459, 1459]}, "dispersion_cm-1": {"(ζ, 0, 0)": {"ζ = 0": [0, 0, 0, 52, 73, 79, 83, 85, 99, 102, 102, 121, 125, 129, 141, 146, 154, 156, 159, 162, 163, 164, 185, 185, 190, 200, 201, 209, 218, 221, 229, 251, 256, 285, 291, 296, 311, 313, 313, 315, 373, 379, 382, 387, 633, 635, 636, 638, 669, 670, 672, 674, 676, 676, 697, 697, 712, 714, 716, 716, 724, 725, 759, 761, 1085, 1085, 1088, 1088, 1149, 1149, 1150, 1150, 1179, 1184, 1185, 1185, 1410, 1415, 1447, 1451, 1482, 1484, 1586, 1587], "ζ = 1/4*": [17, 33, 46, 51, 74, 80, 82, 89, 93, 98, 103, 116, 120, 138, 141, 149, 150, 154, 154, 156, 163, 164, 165, 177, 197, 200, 211, 218, 220, 226, 230, 253, 255, 278, 292, 295, 311, 313, 314, 315, 375, 379, 381, 385, 633, 635, 637, 638, 669, 670, 672, 673, 676, 676, 697, 697, 712, 714, 716, 716, 724, 724, 759, 761, 1085, 1085, 1088, 1088, 1149, 1149, 1150, 1150, 1180, 1184, 1184, 1185, 1410, 1414, 1448, 1451, 1483, 1484, 1586, 1587], "ζ = 1/2": [33, 33, 63, 63, 77, 77, 89, 89, 99, 99, 108, 108, 113, 113, 148, 148, 149, 149, 153, 153, 163, 163, 169, 169, 200, 200, 218, 218, 219, 219, 251, 251, 261, 261, 294, 294, 312, 312, 315, 315, 380, 380, 380, 380, 634, 634, 637, 637, 670, 670, 673, 673, 676, 676, 697, 697, 713, 713, 716, 716, 724, 724, 760, 760, 1085, 1085, 1088, 1088, 1149, 1149, 1150, 1150, 1182, 1182, 1185, 1185, 1412, 1412, 1449, 1449, 1483, 1483, 1587, 1587]}, "(0, ζ, 0)": {"ζ = 0": [0, 0, 0, 52, 73, 79, 83, 86, 99, 102, 102, 121, 125, 129, 141, 146, 154, 159, 162, 163, 164, 185, 185, 190, 197, 199, 200, 201, 209, 221, 229, 235, 251, 256, 294, 296, 311, 313, 315, 328, 373, 378, 382, 387, 635, 636, 638, 644, 669, 670, 672, 674, 676, 676, 697, 712, 713, 714, 715, 716, 724, 725, 759, 764, 1085, 1085, 1088, 1088, 1149, 1150, 1150, 1179, 1184, 1185, 1185, 1333, 1410, 1411, 1415, 1447, 1462, 1482, 1484, 1587], "ζ = 1/4*": [46, 75, 82, 86, 93, 103, 103, 106, 120, 122, 126, 127, 133, 139, 139, 145, 148, 153, 160, 172, 190, 191, 192, 196, 200, 200, 216, 226, 231, 237, 238, 238, 252, 256, 286, 291, 343, 345, 347, 354, 401, 404, 409, 421, 562, 567, 568, 575, 646, 647, 649, 651, 688, 688, 690, 691, 706, 707, 736, 736, 789, 798, 799, 805, 1000, 1003, 1006, 1008, 1199, 1201, 1227, 1230, 1233, 1257, 1263, 1328, 1409, 1415, 1415, 1445, 1460, 1471, 1475, 1519], "ζ = 1/2": [88, 88, 102, 102, 113, 113, 117, 117, 118, 118, 121, 121, 138, 138, 140, 140, 151, 151, 154, 154, 188, 188, 198, 198, 215, 215, 229, 229, 230, 230, 244, 244, 256, 256, 278, 278, 439, 439, 448, 448, 450, 450, 460, 460, 537, 537, 540, 540, 542, 542, 544, 544, 686, 686, 686, 686, 723, 723, 723, 723, 893, 893, 898, 898, 899, 899, 900, 900, 1249, 1249, 1254, 1254, 1287, 1287, 1314, 1314, 1430, 1430, 1433, 1433, 1440, 1440, 1462, 1462]}, "(0, 0, ζ)": {"ζ = 0": [0, 0, 0, 52, 73, 79, 83, 85, 99, 102, 103, 121, 125, 137, 141, 146, 154, 156, 159, 162, 163, 164, 185, 186, 190, 199, 200, 201, 209, 229, 235, 251, 256, 279, 291, 296, 311, 313, 315, 319, 373, 378, 382, 387, 633, 635, 636, 638, 669, 670, 672, 674, 676, 697, 697, 698, 712, 714, 715, 716, 725, 753, 759, 761, 1085, 1085, 1088, 1088, 1149, 1149, 1150, 1150, 1179, 1184, 1185, 1185, 1410, 1411, 1415, 1447, 1451, 1484, 1487, 1587], "ζ = 1/4*": [28, 30, 54, 69, 75, 76, 78, 85, 95, 105, 107, 123, 125, 136, 140, 142, 155, 155, 158, 158, 161, 165, 175, 176, 190, 193, 198, 209, 213, 231, 245, 247, 254, 284, 293, 293, 312, 314, 316, 319, 374, 377, 383, 386, 633, 635, 636, 638, 670, 671, 672, 673, 683, 696, 697, 698, 713, 714, 715, 716, 731, 754, 756, 760, 1085, 1086, 1087, 1088, 1149, 1150, 1150, 1151, 1180, 1183, 1185, 1186, 1407, 1410, 1434, 1451, 1455, 1474, 1483, 1550], "ζ = 1/2": [55, 55, 58, 58, 82, 82, 89, 89, 102, 102, 119, 119, 128, 128, 133, 133, 151, 151, 158, 158, 162, 162, 165, 165, 192, 192, 204, 204, 228, 228, 239, 239, 279, 279, 292, 292, 313, 313, 318, 318, 375, 375, 385, 385, 635, 635, 637, 637, 671, 671, 672, 672, 693, 693, 697, 697, 714, 714, 715, 715, 745, 745, 757, 757, 1086, 1086, 1087, 1087, 1150, 1150, 1150, 1150, 1182, 1182, 1185, 1185, 1407, 1407, 1460, 1460, 1468, 1468, 1483, 1483]}}, "density_of_states": {"bin_width_cm-1": 100, "percent_of_modes": [7, 22, 14, 5, 4, 5, 8, 9, 2, 2, 3, 3, 6, 0, 9, 1]}, "mean_frequency_cm-1": 574, "mean_frequency_by_element_cm-1": {"Sr": 140, "B": 909, "O": 515}, "debye_temperature_of_the_mean_frequency_K": 1101, "widest_gap_cm-1": 74, "branch_groups": [{"branches": 36, "range_cm-1": [0, 296], "kinetic_energy_percent": {"O": 58, "Sr": 33}}, {"branches": 8, "range_cm-1": [311, 460], "kinetic_energy_percent": {"O": 86, "B": 13}}, {"branches": 24, "range_cm-1": [521, 1088], "kinetic_energy_percent": {"O": 61, "B": 39}}, {"branches": 8, "range_cm-1": [1149, 1333], "kinetic_energy_percent": {"B": 60, "O": 40}}, {"branches": 8, "range_cm-1": [1407, 1587], "kinetic_energy_percent": {"B": 72, "O": 28}}], "zero_point_energy_meV_per_atom": 106.7, "vibrational_free_energy_meV_per_atom": {"50 K": 107, "100 K": 105, "200 K": 97, "298 K": 82, "600 K": 10, "1000 K": -136}, "vibrational_entropy_J_per_K_mol_atoms": {"50 K": 1.3, "100 K": 4.7, "200 K": 11.3, "298 K": 16.6, "600 K": 29.1, "1000 K": 40.2}, "isochoric_heat_capacity_J_per_K_mol_atoms": {"50 K": 3.0, "100 K": 7.2, "200 K": 11.9, "298 K": 15.0, "600 K": 20.4, "1000 K": 22.9}, "isochoric_specific_heat_at_298_K_J_per_g_K": 0.606, "mean_on_site_force_constant_N_per_m": {"Sr": 120, "B": 650, "O": 395}, "rms_displacement_along_one_axis_at_298_K_Å": {"Sr": 0.085, "B": 0.092, "O": 0.11}, "rms_displacement_along_one_axis_at_0_K_Å": {"Sr": 0.04, "B": 0.056, "O": 0.063}, "rms_displacement_by_axis_at_298_K_Å": {"Sr": {"a": 0.081, "b": 0.08, "c": 0.092}, "B": {"a": 0.076, "b": 0.071, "c": 0.12}, "O": {"a": 0.081, "b": 0.08, "c": 0.152}}}, "structure": {"cell": {"a": 12.033, "b": 4.343, "c": 6.583}, "sites": [["Sr", "4c", 0, 0.2382, 0.25], ["B", "8d", 0.1943, 0.3305, 0.6262], ["O", "8d", 0.091, 0.2364, 0.5944], ["O", "8d", 0.2112, 0.3503, 0.1471]], "relaxed_in": "r²SCAN", "starting_structure": "a measured one from the Crystallography Open Database"}, "ground_state": {"method": "r²SCAN", "program": "dft", "energy_above_hull_meV_per_atom": 7, "magnetic_order": "none"}, "notes_on_the_results": {"notes": ["The optical frequencies at Γ are without the shift of the longitudinal modes, which takes none above the highest.", "The zone's boundary is listed only where a wave doubles the cell. The softest mode there has 57% of its kinetic energy on Sr and 34% on O, and moves the atoms mostly along c.", "The remaining notes are on the crystal's structure and ground state.", "The crystal lies 7 meV per atom above another structure of this formula, one built by analogy with a form of SrB₂S₄, in space group P2_1/c."]}, "run_times": {"this_property": ["r²SCAN single point (28 atoms, 48 k-points): 27 s on 4 vCPUs (AMD EPYC).", "r²SCAN single point, 141 runs: from 8 s (28 atoms, 48 k-points) to 79 s (112 atoms, 12 k-points) on 16 vCPUs, summing to 64 min.", "r²SCAN DFPT permittivity and Born charges with their ground state (28 atoms, 24 k-points, further k-points of its own for the field's response): 3 s on one H100 GPU.", "phonopy, phonon spectrum and thermal properties from given force constants (28 atoms): 5 s on 4 vCPUs (AMD EPYC).", "phonopy, phonon density of states from given force constants (28 atoms): 3 s on 4 vCPUs (AMD EPYC).", "phonopy, phonon dispersion from given force constants (28 atoms): 2 s on 4 vCPUs (AMD EPYC).", "Together these used 17 vCPU-hours and 3 s of an H100."]}}